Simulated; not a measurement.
{"formula": "ThS2Cl2", "space_group": "C2/m", "property": "refractive index and optical absorption", "method": {"name": "r²SCAN+rVV10 by independent particles, moved to HSE06's gap, without excitons, local fields, phonons or spin–orbit coupling", "program": "dft", "known_error": "In our tests on 54 crystals with direct gaps over 1.2 eV, it missed the refractive index measured below the gap by 3% on average, while Abbe numbers were about a quarter too high, and absorption near the edge was often only half the measured."}, "notes": ["Local fields would lower the index and the absorption most for light polarised perpendicular to its layers. In our tests on four layered semiconductors, that index less the one within the layers was 0.2 to 0.6 too high, so a large birefringence may be half the real one, and a small one many times too small or of the wrong sign.", "The onsets share the error of HSE06's gap. In our tests on 150 semiconductors to which it gave 1 to 4 eV, HSE06 missed the measured gap by 0.3 eV on average, and was up to about 1 eV too narrow in ionic ones.", "Coordinates of k are in the reciprocal axes of the conventional cell.", "The remaining notes are on the crystal's structure and ground state.", "The gap in r²SCAN+rVV10 is typically 20 to 30% too narrow, by our tests."], "caution": "The crystal's structure or ground state is in some doubt; see the notes after the results.", "structure": {"cell": {"a": 6.875, "b": 13.14, "c": 6.668, "beta": 111.35}, "sites": [["Th", "4g", 0, 0.1459, 0], ["S", "4i", 0.1411, 0, 0.3351], ["S", "4i", 0.326, 0, 0.1462], ["Cl", "8j", 0.2664, 0.2943, 0.2512]], "relaxed_in": "r²SCAN+rVV10", "starting_structure": "a calculated one from the Alexandria database"}, "values": {"refractive_index_at_long_wavelengths": 2.05, "electronic_permittivity": 4.21, "refractive_index_at_589_nm": 2.12, "refractive_index_at_589_nm_by_polarisation": {"at 51° from c": 2.04, "along b": 2.12, "at 30° from a": 2.19}, "birefringence_at_long_wavelengths": 0.136, "birefringence_at_589_nm": 0.152, "abbe_number": 22, "onset_of_direct_absorption_at_1_per_μm_eV": 3.59, "onset_above_band_gap_eV": 0.61, "onset_of_direct_absorption_at_10_per_μm_eV": 4.37, "direct_absorption_at_589_nm_per_μm": 0, "efficiency_of_an_ideal_solar_cell_0.5_μm_thick_by_direct_absorption_percent": 1.2}, "ground_state": {"method": "r²SCAN+rVV10", "program": "dft", "energy_above_hull_meV_per_atom": 55, "magnetic_order": "none"}, "notes_on_the_results": {"notes": ["Every transition is moved up by 0.71 eV, which makes the least direct gap 3.02 eV, as in HSE06. The band gap in HSE06 is 2.98 eV, and without phonons nothing is absorbed between the two.", "The transition across r²SCAN+rVV10's least direct gap, at a point near k = (0.53, 0, −0.56), is weak: its Kane energy 2|p|²/m is 0.03 eV, as a mean over polarisations. The first transition at that point whose mean Kane energy is 1 eV or more lies 2.85 eV higher.", "Direct absorption that is under 1 per μm, but can still matter in a thick piece, begins at the least direct gap of 3.02 eV.", "Some polarisation reaches 1 per μm at 3.53 eV, and at 3.86 eV all of them do, a spread of 0.33 eV. The first polarisation lies at 33° from a and the last at 53° from a, 86° apart.", "Up to 10 eV, the mean ε₂, smoothed by 0.1 eV, has peaks of 8.7 at 6.9 eV and 5.7 at 9.7 eV.", "Sunlight (AM1.5G) offers 2.0 mA/cm² above the band gap of 2.98 eV, of which a film 500 nm thick on a mirror, with no reflection at its front, absorbs 0.5. With only the radiative loss of a perfect absorber with that gap, a film's efficiency would be 1.2%.", "The remaining notes are on the crystal's structure and ground state.", "The crystal's relaxation moved far from the starting structure."]}, "run_times": {"this_property": ["HSE06 single point with band energies (10 atoms, 36 k-points, bands at 5 k-points): 12 s on 16 vCPUs (AMD EPYC).", "r²SCAN+rVV10 single point with independent-particle optics (10 atoms, 80 k-points, 113 bands, k·p interpolation between the k-points): 1.8 min on 4 vCPUs (Intel Xeon).", "r²SCAN+rVV10 single point with independent-particle optics (10 atoms, 80 k-points, 1 k-point for the optics, 43 empty bands): 52 s on 4 vCPUs (Intel Xeon).", "Together these used 14 vCPU-minutes."]}}